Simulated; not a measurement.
{"reaction": "V(OEt)4 → V(OH)(OEt)3 + C2H4", "what": "Loss of an alkene from OEt in tetraethoxovanadium, in the gas", "ligands": {"OEt": "ethoxo", "OH": "hydroxo"}, "about": "Each species is calculated as one uncharged molecule in vacuum, in its lowest form found, whatever its form in a real solid, liquid or vapour. Molecules are chosen to fill series, and some have never been made.", "series": ["Loss of an alkene from OEt in M(OEt)4, in the gas", "Loss of an alkene from X in VX4, in the gas"], "method": {"program": "The DFT code, in Gaussian basis sets, with all electrons and scalar relativity (X2C).", "structures": "Shapes, conformers and spins were searched with the learned potential OrbMol-v2. The lowest few of each spin were then relaxed in PBE0-D3(BJ), which also gave the harmonic vibrations. That used x2c-TZVPPall on C and H, and the energies' basis on other atoms.", "energies": "Single points on those structures, each with a search for lower electronic states, in x2c-TZVPPall (quadruple zeta from K on) with added diffuse functions, and with no counterpoise correction. Open shells are unrestricted, and so is a singlet where that lowers it. Each species has the spin that is lowest in ωB97M-V, which is the main method. ωB97M(2) is a double hybrid. Its second-order term can fail badly for a partly filled d shell, above all in the first row.", "thermal_terms": "An ideal gas at 1 bar, of rigid rotors with PBE0-D3(BJ)'s unscaled harmonic vibrations. The entropy of modes under about 100 cm⁻¹ is damped by Grimme's formula. Only one conformer counts, so entropies and free energies of floppy molecules are rough. All the methods share these terms, and the spin–orbit shift.", "charges_and_bond_orders": "Intrinsic charges and spin populations come from the DFT code's own form of intrinsic atomic orbitals, and bond orders are Wiberg–Mayer indices in similar orbitals.", "spin_orbit_coupling": "Only degenerate radicals' first-order lowering is counted, from their PBE0 orbitals, or for a free atom from the DFT code's built-in PBE atom."}, "check_against_measurements": "This kind of step is unchecked, as the check had no such case. On 16 measured enthalpies of reductive elimination (of H2, CH4, SiH4 or a halogen, mostly from groups 13 and 14), ωB97M-V is off by a mean of 11 kJ/mol (3.7%), and passes the marks that were set beforehand.", "check_of_the_search": "Of 139 random reactions that were searched again, with 2.5 times the effort and other random starts, 0 of 263 species and 2 of 32 saddles came out over 4 kJ/mol lower. The largest fall in a barrier was 41 kJ/mol (13%). The reaction enthalpies moved by a mean of 0.1 kJ/mol (0.04%). That leaves out 1 whose repeat hadn't ended.", "products_less_reactants": {"enthalpy_at_298_K_kJ_per_mol": {"ωB97M-V": 65.6, "PBE0-D3(BJ)": 79.2, "r²SCAN-D4": 73.5, "ωB97M(2)": 69.9}, "agreement": "The 4 values agree on its sign. They span 14 kJ/mol, or 21% of ωB97M-V's.", "its_parts_kJ_per_mol": {"ωB97M-V electronic energy": 77.7, "spin–orbit shift": 0.0, "PBE0-D3(BJ) zero-point energy": -15.0, "heating to 298 K": 2.9}, "PBE0-D3(BJ)_entropy_at_298_K_J_per_mol_K": 165, "ωB97M-V_Gibbs_energy_at_1_bar_kJ_per_mol": {"298 K": 16, "500 K": -19, "700 K": -55}, "D3(BJ)_dispersion's_part_of_PBE0's_value_kJ_per_mol": 13.4}, "barrier": {"path": "One step, in the reactant's spin, in which a hydrogen moves from the alkyl group's second carbon to the ligand's donor atom, whose bond to that group breaks. No other mechanism was searched, and one may be faster.", "search": "It's the lowest found in 48 tries with the learned potential OrbMol-v2, refined in PBE0-D3(BJ). It was followed downhill to both sides in PBE0-D3(BJ) too.", "check_against_measurements": "This kind of step is unchecked, as the check had no such case. A check on 9 measured activation energies (of β-hydride elimination from alkyls of B, Al and Ga, and of the decay of SiH4, Si2H6 and GeH4) missed its marks, as only 5 gave a saddle in PBE0. With ωB97M-V added for such saddles, 9 of the same cases give one, and ωB97M-V is off by a mean of 10 kJ/mol (6.3%), and most on Si2H6, whose saddle lies under its products. Its changes between like molecules are 83% off, and too few are clear for a verdict.", "from_the_separate_reactants_to_the_saddle_without_tunnelling": {"enthalpy_at_298_K_kJ_per_mol": {"ωB97M-V": 258.7, "PBE0-D3(BJ)": 252.5, "r²SCAN-D4": 228.7, "ωB97M(2)": 254.9}, "agreement": "The 4 values agree on its sign. They span 30 kJ/mol, or 12% of ωB97M-V's.", "its_parts_kJ_per_mol": {"ωB97M-V electronic energy": 280.2, "spin–orbit shift": 0.0, "PBE0-D3(BJ) zero-point energy": -22.0, "heating to 298 K": 0.5}, "PBE0-D3(BJ)_entropy_at_298_K_J_per_mol_K": 4, "ωB97M-V_Gibbs_energy_at_1_bar_kJ_per_mol": {"298 K": 258, "500 K": 257, "700 K": 256}, "D3(BJ)_dispersion's_part_of_PBE0's_value_kJ_per_mol": 0.8}, "saddle_in_PBE0-D3(BJ)": {"imaginary_wavenumber_cm⁻¹": 1797, "breaking": [{"bond": "C–H", "length_Å": 1.324, "order": 0.44}, {"bond": "O–C", "length_Å": 2.016, "order": 0.39}], "forming": [{"bond": "O–H", "length_Å": 1.342, "order": 0.32}], "moving_hydrogen's_intrinsic_charge_e": 0.33, "centre's_intrinsic_charge_e": 1.48, "atoms_Å": "V 0.000 0.000 0.000; C 1.269 3.377 0.023; C 1.993 2.054 0.158; O 1.350 1.030 -0.561; H 0.265 3.311 0.446; H 1.810 4.165 0.551; H 1.185 3.662 -1.028; H 3.012 2.143 -0.234; H 2.070 1.776 1.216; C -2.237 2.824 -1.646; C -1.798 1.656 -2.275; O -1.480 0.773 -0.490; H -1.919 2.033 -0.632; H -3.300 3.022 -1.595; H -1.576 3.682 -1.624; H -2.489 0.891 -2.604; H -0.775 1.557 -2.616; C 1.381 -3.257 0.677; C 1.294 -2.476 -0.616; O 0.157 -1.646 -0.643; H 2.250 -3.919 0.664; H 0.485 -3.864 0.816; H 1.475 -2.581 1.528; H 2.202 -1.876 -0.761; H 1.221 -3.160 -1.468; C -1.686 0.528 3.207; C -0.831 -0.587 2.647; O 0.154 -0.084 1.776; H -2.216 1.040 2.401; H -1.066 1.257 3.732; H -2.424 0.132 3.908; H -0.320 -1.120 3.458; H -1.463 -1.322 2.131"}}, "rates": {"method": "Transition-state theory for this one path, with no tunnelling or recrossing. It's capped where the step or its reverse would outrun the collisions of hard spheres 5 Å across. It's the forward rate alone, in the high-pressure limit, so a small molecule at a reactor's pressure can be far slower, and a surface far faster. The rates aren't checked against measurements, and an error of 10 kJ/mol changes one 8-fold at 300 °C. The methods share their entropies, whose error can be tenfold too, and isn't in the spread.", "200 °C": {"log10_of_the_rate_per_s": {"ωB97M-V": -15.4, "PBE0-D3(BJ)": -14.7, "r²SCAN-D4": -12.1, "ωB97M(2)": -15.0}, "spread_across_methods_in_powers_of_ten": 3.3, "in_ωB97M-V": {"set_by": "the saddle", "ΔH_kJ_per_mol": 260, "log10_of_the_prefactor_of_exp(−ΔH/RT)_per_s": 13.3}}, "300 °C": {"log10_of_the_rate_per_s": {"ωB97M-V": -10.3, "PBE0-D3(BJ)": -9.8, "r²SCAN-D4": -7.6, "ωB97M(2)": -10.0}, "spread_across_methods_in_powers_of_ten": 2.7, "in_ωB97M-V": {"set_by": "the saddle", "ΔH_kJ_per_mol": 260, "log10_of_the_prefactor_of_exp(−ΔH/RT)_per_s": 13.4}}, "400 °C": {"log10_of_the_rate_per_s": {"ωB97M-V": -6.7, "PBE0-D3(BJ)": -6.3, "r²SCAN-D4": -4.4, "ωB97M(2)": -6.4}, "spread_across_methods_in_powers_of_ten": 2.3, "in_ωB97M-V": {"set_by": "the saddle", "ΔH_kJ_per_mol": 261, "log10_of_the_prefactor_of_exp(−ΔH/RT)_per_s": 13.5}}}, "species": [{"species": "V(OEt)4", "name": "tetraethoxovanadium", "formula": "C8H20O4V", "spin": "doublet", "⟨S²⟩_in_ωB97M-V": 0.756, "starts_relaxed": {"by the learned potential": 56, "by DFT, until clearly higher": 2}, "in_PBE0-D3(BJ)": {"bonds_to_the_centre": [{"ligand": "OEt", "count": 2, "distances_Å": {"V–O": 1.778}, "bond_order": 0.93, "relaxed_force_constant_N_per_m": 381, "ligand's_intrinsic_charge_e": -0.38}, {"ligand": "OEt", "count": 2, "distances_Å": {"V–O": 1.763}, "bond_order": 0.95, "relaxed_force_constant_N_per_m": 390, "ligand's_intrinsic_charge_e": -0.36}], "angles_degrees": {"O–V–O": [102, 108, 110, 112, 114]}, "centre's_charge_e": {"intrinsic": 1.5, "Bader": 2.16}, "centre's_intrinsic_spin_population": 1.02, "dipole_moment_D": 1.73, "highest_filled_level_eV": -6.09, "orbital_gap_eV": 4.52, "zero_point_energy_kJ_per_mol": 739.6, "entropy_at_298_K_J_per_mol_K": 600, "strongest_harmonic_infrared_bands_[cm⁻¹,km/mol]": [[662, 179], [689, 303], [1096, 333], [1125, 219], [1132, 316]], "atoms_Å": "V 0.000 0.000 0.000; C 1.319 3.308 0.447; C 2.031 1.973 0.438; O 1.379 1.048 -0.402; H 0.316 3.199 0.865; H 1.865 4.029 1.059; H 1.235 3.707 -0.565; H 3.054 2.091 0.064; H 2.092 1.579 1.459; C -2.814 2.180 0.004; C -2.004 1.711 -1.184; O -1.407 0.455 -0.960; H -3.597 1.458 0.243; H -3.286 3.139 -0.217; H -2.179 2.304 0.883; H -2.646 1.609 -2.065; H -1.227 2.445 -1.431; C 2.755 -2.337 -0.206; C 1.459 -2.389 0.571; O 0.427 -1.709 -0.107; H 3.537 -2.884 0.324; H 3.082 -1.304 -0.339; H 2.626 -2.785 -1.192; H 1.133 -3.426 0.704; H 1.597 -1.962 1.573; C -1.474 0.632 3.778; C -1.286 -0.196 2.528; O -0.285 0.381 1.722; H -1.786 1.646 3.523; H -0.540 0.693 4.338; H -2.237 0.188 4.422; H -0.996 -1.221 2.791; H -2.232 -0.262 1.974"}}, {"species": "V(OH)(OEt)3", "name": "triethoxo(hydroxo)vanadium", "formula": "C6H16O4V", "spin": "doublet", "⟨S²⟩_in_ωB97M-V": 0.756, "starts_relaxed": {"by the learned potential": 56, "by DFT, until clearly higher": 3}, "in_PBE0-D3(BJ)": {"bonds_to_the_centre": [{"ligand": "OH", "count": 1, "distances_Å": {"V–O": 1.793}, "bond_order": 0.92, "relaxed_force_constant_N_per_m": 372, "ligand's_intrinsic_charge_e": -0.42}, {"ligand": "OEt", "count": 2, "distances_Å": {"V–O": 1.761}, "bond_order": 0.96, "relaxed_force_constant_N_per_m": 396, "ligand's_intrinsic_charge_e": -0.35}, {"ligand": "OEt", "count": 1, "distances_Å": {"V–O": 1.782}, "bond_order": 0.92, "relaxed_force_constant_N_per_m": 370, "ligand's_intrinsic_charge_e": -0.39}], "angles_degrees": {"O–V–O": [103, 108, 110, 111, 113]}, "centre's_charge_e": {"intrinsic": 1.52, "Bader": 2.16}, "centre's_intrinsic_spin_population": 1.02, "dipole_moment_D": 1.89, "highest_filled_level_eV": -6.28, "orbital_gap_eV": 4.59, "zero_point_energy_kJ_per_mol": 590.4, "entropy_at_298_K_J_per_mol_K": 546, "strongest_harmonic_infrared_bands_[cm⁻¹,km/mol]": [[657, 137], [709, 160], [722, 228], [1096, 310], [1124, 330]], "atoms_Å": "V 0.000 0.000 0.000; O -1.353 -1.155 -0.220; H -1.152 -2.082 -0.065; C 1.328 1.290 -3.656; C 0.678 0.253 -2.770; O 0.375 0.819 -1.513; H 1.548 0.864 -4.637; H 2.262 1.643 -3.216; H 0.667 2.147 -3.789; H -0.248 -0.115 -3.224; H 1.345 -0.609 -2.641; C 3.548 -0.445 -0.359; C 2.642 -0.632 0.838; O 1.354 -1.063 0.459; H 3.168 0.344 -1.011; H 3.617 -1.369 -0.934; H 4.553 -0.165 -0.035; H 3.056 -1.393 1.509; H 2.577 0.302 1.412; C -2.065 0.630 2.924; C -0.581 0.790 2.686; O -0.313 1.103 1.336; H -2.594 1.549 2.666; H -2.258 0.404 3.975; H -2.466 -0.180 2.314; H -0.180 1.607 3.294; H -0.046 -0.123 2.974"}}, {"species": "C2H4", "name": "ethylene", "formula": "C2H4", "smiles": "C=C", "spin": "singlet"}], "run_times": ["search over shapes, conformers and spins, with the learned potential OrbMol-v2, 3 runs (6 to 33 atoms): 14 to 872 s each on 4 vCPUs (AMD EPYC).", "PBE0-D3(BJ) relaxations and vibrations, in the DFT code, 2 runs (27 to 33 atoms): 1,192 to 1,429 s each on 16 vCPUs (AMD EPYC).", "single points in four functionals, with PBE0's charges and bond orders, in the DFT code, 3 runs (27 to 33 atoms): 301 to 414 s each on 16 vCPUs (AMD EPYC).", "PBE0-D3(BJ) relaxations and vibrations, in the DFT code (6 atoms): 10 s on 4 vCPUs (AMD EPYC).", "single points in four functionals, with PBE0's charges and bond orders, in the DFT code (6 atoms): 17 s on 4 vCPUs (AMD EPYC).", "search for the saddle point, with the learned potential OrbMol-v2 (33 atoms): 2,159 s on 4 vCPUs (AMD EPYC).", "PBE0-D3(BJ) saddle search and vibrations, in the DFT code (33 atoms): 2,471 s on 16 vCPUs (AMD EPYC)."]}